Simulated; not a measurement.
{"formula": "YNi2B2C", "space_group": "I4/mmm", "property": "sound speeds, the Debye temperature, and rough estimates of the thermal conductivity", "method": {"name": "Christoffel's equation for sound, starting from the crystal as relaxed in r²SCAN", "program": "dft", "run_in": "r²SCAN", "by_quantity": ["Debye temperature, longitudinal speed of sound, transverse speed of sound: r²SCAN, from the elastic constants"], "in_general": "The elastic constants, from strained cells in the ground state's own method, give the speeds and the Debye temperature. Cahill's model gives the conductivity of a glass, and Slack's formula a rough one for the crystal, with no scattering calculated and the anharmonicity guessed from Poisson's ratio. In our test on 51 measured crystals, with r²SCAN's elastic constants, Slack's was typically off by a factor of 2.6, either way. The ground state's own program gives the stresses. Our own scripts fit the elastic constants to them, and apply the published formulas."}, "structure": {"cell": {"a": 3.519, "c": 10.404}, "sites": [["Y", "2a", 0, 0, 0], ["Ni", "4d", 0, 0.5, 0.25], ["B", "4e", 0, 0, 0.3565], ["C", "2b", 0, 0, 0.5]], "relaxed_in": "r²SCAN", "starting_structure": "a calculated one from the Materials Project"}, "values": {"longitudinal_sound_speed_of_a_polycrystal_in_km/s": 7.0, "shear_sound_speed_of_a_polycrystal_in_km/s": 3.63, "Debye_mean_of_the_sound_speeds_in_km/s": 4.03, "highest_sound_speed_in_any_direction_in_km/s": 7.65, "lowest_sound_speed_in_any_direction_in_km/s": 3.3, "acoustic_impedance_of_a_polycrystal_in_MRayl": 43.3, "Debye_temperature_from_the_elastic_constants_in_K": 544, "least_lattice_thermal_conductivity_at_300_K_by_Cahill's_model_in_W/(m_K)": 1.3, "lattice_thermal_conductivity_at_300_K_by_Slack's_formula_in_W/(m_K)": null}, "notes_on_the_results": {"notes": ["Sound, from the elastic constants by the DFT code's r²SCAN: in a polycrystal 7.00 km/s lengthwise and 3.63 in shear, from a bulk modulus of 194 GPa, a shear modulus of 81.6 GPa and a density of 6.18 g/cm³. Its acoustic impedance is 43.3 MRayl.", "The three waves' speeds in km/s are 6.97, 4.73 and 3.30 along a; 6.76, 3.30 and 3.30 along c. Over all directions they range from 3.30 to 7.65.", "Debye temperature: 544 K, from a mean speed of 4.03 km/s, which is over the single crystal's directions and weights the slowest waves most.", "Cahill's model gives 1.30 W/(m K) at 300 K for the conductivity that its lattice would have as a glass, which is roughly the least that it could have.", "In r²SCAN it is a metal, whose electrons carry and scatter heat, so Slack's estimate is left out."]}, "run_times": {"this_calculation": ["r²SCAN relaxation in a fixed cell for the elastic constants, 4 runs (6 atoms, 19×19×19 k-mesh): from 46 s to 1.7 min (both of those: 5 steps) on 16 vCPUs (AMD EPYC), summing to 5.2 min."]}}